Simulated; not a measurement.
{"formula": "La3RuSi2", "space_group": "Pnma", "property": "relaxed structure and formation energy", "method": {"name": "r²SCAN", "program": "dft", "known_error": "On alloys and other crystals with few anions or none in our tests, it missed measured formation enthalpies by 0.05 eV per atom and volumes by 1.5% on average. Its competing phases and elements may have used any of our builds. Put on one zero, their energies agreed within 0.13 meV per atom in nine of ten, but about one magnetic run in fifty ended in another state."}, "notes": ["The hull is built from a list of measured and predicted phases of these elements, in the same method. Most of those were relaxed by a learned potential and then loosely by DFT, which in a few left the potential's cell as it was.", "In our tests the cohesive energies of 22 transition metals missed by 0.4 eV per atom on average, and a compound carries its elements' errors in proportion.", "The states at the Fermi level are averaged over about 0.1 eV.", "A label such as La1 counts that element's sites, in the structure's order.", "The formation energy is relative to double hcp La, hcp Ru and diamond Si.", "Our list of phases has no other structure of this formula, so none was compared."], "values": {"formation_energy_eV_per_atom": -0.694, "energy_above_hull_meV_per_atom": 44, "cohesive_energy_eV_per_atom": 5.26, "band_gap_eV": 0.0, "states_at_fermi_level_per_eV_per_atom": 0.66, "unenhanced_sommerfeld_coefficient_mJ_per_K2_per_mol_of_atoms": 1.57, "density_g_per_cm3": 6.11, "volume_Å3_per_atom": 26.01, "magnetic_order": "none", "dimensions_of_bonding": 3, "is_polar": false, "nearest_neighbours_Å": {"Ru–Si": 2.52, "La–Ru": 2.72, "La–Si": 2.98}, "neighbours": {"La1": "1 Ru at 2.72 Å, 5 Si (2 at 3.17, 2 at 3.25 and 1 at 3.52 Å) and 5 La (2 at 3.82, 1 at 3.98 and 2 at 4.04 Å)", "La2": "2 Ru at 3.04 Å, 5 Si (4 at 3.10 to 3.18 and 1 at 3.72 Å) and 5 La (1 at 3.64, 2 at 3.73 and 2 at 4.04 Å)", "La3": "5 Si (1 at 2.98, 2 at 3.17 and 2 at 3.27 Å), 3 Ru (1 at 3.19 and 2 at 3.25 Å) and 6 La at 3.64 to 3.98 Å", "Ru": "3 Si (2 at 2.52 and 1 at 2.58 Å) and 6 La at 2.72 to 3.25 Å", "Si1": "1 Ru at 2.58 Å and 8 La at 3.10 to 3.72 Å", "Si2": "2 Ru at 2.52 Å (122° apart) and 7 La at 2.98 to 3.27 Å"}, "lowest_mixture_of_other_formulas": [{"formula": "LaRuSi", "space_group": "P4/nmm", "share_of_atoms": 0.375, "formation_energy_eV_per_atom": -0.846, "structure_is_from": "the Materials Project"}, {"formula": "La5RuSi2", "space_group": "Pbam", "share_of_atoms": 0.333, "formation_energy_eV_per_atom": -0.595, "structure_is_by_analogy": true}, {"formula": "La4Si3", "space_group": "I-43d", "share_of_atoms": 0.292, "formation_energy_eV_per_atom": -0.762, "structure_is_by_analogy": true}], "energy_above_that_mixture_meV_per_atom": 44}, "structure": {"cell": {"a": 12.241, "b": 4.417, "c": 11.545}, "sites": [["La", "4c", 0.0637, 0.25, 0.1168], ["La", "4c", 0.2138, 0.25, 0.7902], ["La", "4c", 0.3824, 0.25, 0.0502], ["Ru", "4c", 0.1229, 0.25, 0.3434], ["Si", "4c", 0.2909, 0.25, 0.4788], ["Si", "4c", 0.4716, 0.25, 0.8102]], "relaxed_in": "r²SCAN", "before_relaxation": {"source": "a calculated one from the Alexandria database", "space_group": "Pnma", "cell": {"a": 12.17, "b": 4.385, "c": 11.613}, "sites": [["La", "4c", 0.0616, 0.25, 0.116], ["La", "4c", 0.2127, 0.25, 0.7924], ["La", "4c", 0.3823, 0.25, 0.0527], ["Ru", "4c", 0.1242, 0.25, 0.3483], ["Si", "4c", 0.2932, 0.25, 0.4826], ["Si", "4c", 0.4713, 0.25, 0.8107]]}}, "notes_on_the_results": {"notes": ["DFT reaches this structure both by itself and after a learned potential has taken the relaxation's first steps. No distortion of lower symmetry was looked for, except any that an order of spins or orbitals brings, so the crystal may be unstable against one.", "No lower state came from starting with parallel or opposed spins."]}, "run_times": {"relaxation_and_ground_state": ["The learned potential PET-MAD, first guess at the structure, which DFT may not use (24 atoms): 24 s on 4 vCPUs (AMD EPYC).", "r²SCAN single point, 2 runs (24 atoms, 20 k-points, spin-polarised): 44 to 49 s each on 4 vCPUs (AMD EPYC).", "r²SCAN single point, 10 runs: from 14 s (24 atoms, 72 k-points, light settings) to 35 s (24 atoms, 72 k-points, spin-polarised, light settings) on 16 vCPUs (AMD EPYC), summing to 4.3 min.", "r²SCAN relaxation, 2 runs (24 atoms): 21 s (24 k-points, 5 steps) and 63 s (81 k-points, 11 steps) on 16 vCPUs (AMD EPYC).", "r²SCAN single point with band energies (24 atoms, 84 k-points, bands at 94 k-points): 37 s on 16 vCPUs (AMD EPYC).", "Together these used 1.8 vCPU-hours."]}}